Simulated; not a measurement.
{"formula": "Sc4SnS2", "space_group": "Cmcm", "property": "optical response and colour of a metal", "method": {"name": "r²SCAN", "program": "dft", "known_error": "In our tests on 21 metals, its reflectance near 633 nm missed the measured one by 4 percentage points in the median, but by 19 to 28 in copper, TiN and AuAl₂, and in an earlier test by 38 in VN."}, "notes": ["The spectrum is that of independent particles, without local fields or spin–orbit coupling. The free electrons' damping isn't calculated, but taken as 0.1 eV. The transitions between bands are smeared by 0.1 eV, and their lifetimes, which would smooth peaks and dips, are left out.", "A reflectance is a flat surface's at normal incidence, and the colour is that of its mirror reflection in daylight. They and ε are means over polarisations. The film is free-standing and has that mean ε, and the sunlight is AM1.5G. The sphere is far smaller than the wavelength, and a value for a range is a mean over photon energy. The dip is the lowest clear local minimum from 390 to 750 nm, and its place is only rough.", "The lowest plasmon is taken as the first energy at which ε₁ rises through zero with an ε₂ under 2, or under 5 if that zero is sharp. The strongest peak of energy loss can lie far higher. Over 8 eV ε₁ often grazes zero, so the plasmon can be many eV wide, and another zero could have counted. Its energy hasn't been tested against measurement."], "values": {"unscreened_plasma_energy_of_free_electrons_eV": 2.72, "least_unscreened_plasma_energy_over_polarisations_eV": 2.08, "polarisation_of_plasmon_and_onset": "along a", "lowest_plasmon_eV": 16.8, "interband_onset_eV": null, "reflectance_percent": {"450 nm": 42, "550 nm": 41, "633 nm": 46, "650 nm": 46}, "permittivity_at_633_nm": {"ε1": 1.2, "ε2": 12}, "dip_in_reflectance": {"wavelength_nm": 400, "reflectance_percent": 37}, "interband_ε2": {"0.5 eV": 59, "0.75 eV": 36, "1 eV": 21, "1.25 eV": 18, "1.5 eV": 14, "2 eV": 12, "3 eV": 8.6, "5 eV": 7.8}, "colour_CIELAB": {"L*": 71, "a*": 4, "b*": 1, "C*": 4}, "sunlight_absorbed_by_an_opaque_piece_percent": 50, "daylight_through_a_10_nm_film_percent": 38, "width_of_hyperbolic_range_eV": 0.0, "absorption_of_a_small_sphere_in_water_um2_per_um3": {"400 to 700 nm": 21, "700 to 1350 nm": 8.0}, "mean_interband_ε2_from_800_to_2500_nm": 27}, "structure": {"cell": {"a": 3.704, "b": 12.415, "c": 12.493}, "sites": [["Sc", "4a", 0, 0, 0], ["Sc", "4c", 0, 0.4224, 0.25], ["Sc", "8f", 0, 0.2633, 0.6174], ["Sn", "4c", 0, 0.1034, 0.25], ["S", "8f", 0, 0.3659, 0.0565]], "relaxed_in": "r²SCAN", "starting_structure": "a calculated one from the Alexandria database"}, "ground_state": {"method": "r²SCAN", "program": "dft", "energy_above_hull_meV_per_atom": 19, "magnetic_order": "none"}, "notes_on_the_results": {"notes": ["The free electrons' plasma energy is 2.72 eV (3.4 along a, 2.6 along b and 2.1 along c). The plasmon is given for light polarised along a, where the crystal conducts best. That polarisation's ε₁ first rises through zero at 2.28 eV, but with an ε₂ of 8.9 that is too damped to count as a plasmon. The lowest zero that is sharp, or has little loss, is the plasmon at 16.80 eV.", "Up to 8 eV, the mean ε₂ of the transitions between bands has a local peak of 7.8 at 5.0 eV. For light polarised along a, the ε₂ of the transitions between bands is already over 1 at 0.3 eV, the lowest energy that is looked at, so no onset is given. A clear window, in which it stays under 1 just above the plasmon, is looked for only where the plasmon lies under 5 eV.", "At 633 nm, by axis, ε is −3.2 + 9.7i along a, 1.2 + 13i along b and 5.5 + 14i along c. Depending on the polarisation, it reflects 50% along a, 45% along b and 43% along c, a contrast of 7 points.", "Between 0.5 and 5 eV, a small sphere of it in water absorbs with its most prominent peak at 4.00 eV, where its cross-section for each volume is 46 μm² per μm³ and ε is 0.97 + 5.0i for the polarisation that absorbs most. The sphere's plasmon needs ε₁ near −3.5 and a small ε₂.", "From 0.39 eV to 2.27 eV, ε₁ is negative for one polarisation and positive for another, and that is the widest of several such stretches. But to count as hyperbolic it has to be larger in size than ε₂ in both, and no such range is 0.05 eV wide. Within that stretch it comes nearest at 1.28 eV, where ε is −11 + 21i along a, −5.2 + 15i along b and 7.5 + 17i along c."]}, "run_times": {"this_property": ["r²SCAN single point with independent-particle optics (14 atoms, 240 k-points, 122 empty bands, k·p interpolation between the k-points): 37 min on 4 vCPUs (AMD EPYC)."]}}